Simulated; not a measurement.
{"formula": "NaPrO2", "space_group": "I4_1/amd", "property": "point defect", "of": {"defect": "interstitial H"}, "method": {"name": "HSE06 supercell at one k-point, with the atoms held where r²SCAN left them after a search in PBEsol, and corrected for its size", "program": "VASP 6.6.1, with our DFT code for the band gap and the permittivities, and pydefect 0.10.1 for the correction", "known_error": "Hydrogen's levels were 0.09 eV from measured ones on average in eight semiconductors, though in wide gaps it came out deep where a shallow state is also seen."}, "notes": ["Charges from +1 to −1 were calculated, in a supercell of 64 atoms whose images lie 9.6 Å apart. There, at one mean-value k-point, away from Γ, VASP relaxed nine defect structures with PBEsol, and then, with r²SCAN, the best at each charge that the defect held. A relaxation stops, often at its first step in the second functional, once it is predicted to gain under 4 meV more in the first or 8 meV in the second, and that gain is counted. One that runs out of steps may have up to 50 meV left. The size correction (after Kumagai and Oba) uses a static permittivity of 14 to 27 by axis.", "Only its likeliest places were calculated, so a lower one may have been missed. Only the nearest neighbours are listed, so longer bonds may be left out.", "The remaining notes are on the crystal's structure and ground state.", "Pr is calculated as trivalent, with its 4f electrons held in the core, so their moment and levels are left out. Its PAW file is pslibrary's, regenerated with an added f projector that was set by agreement with VASP.", "Pr's filled 4f level can really lie above the anions' bands, and narrow the gap greatly.", "The gap in r²SCAN is usually too narrow, unless a real 4f level lies inside it."], "caution": "Some of these results are doubtful; see the notes after them.", "values": {"host_band_gap_eV": 4.74, "stable_charges": [1, -1], "transition_levels": [{"charges": "+1/-1", "above_valence_band_eV": 3.58, "below_conduction_band_eV": 1.15}]}, "structure": {"origin_choice": 2, "cell": {"a": 4.784, "c": 11.135}, "sites": [["Na", "4a", 0, 0.75, 0.125], ["Pr", "4b", 0, 0.25, 0.375], ["O", "8e", 0, 0.25, 0.156]], "relaxed_in": "r²SCAN", "starting_structure": "a calculated one from the Materials Project"}, "ground_state": {"method": "r²SCAN", "program": "our DFT code", "energy_above_hull_meV_per_atom": 0, "magnetic_order_without_4f_moments": "none"}, "notes_on_the_results": {"notes": ["VASP then ran HSE06 on four of the defect's structures and on the perfect cell, with the atoms held. Those are the states that were stable in r²SCAN or might become so, and the hybrid hasn't tested any other charge. The valence-band top is the perfect cell's highest level, moved by r²SCAN's step from its k-point to the true top, and the gap of 4.7 eV is HSE06's by our DFT code. The 4f electrons of Pr are held in the core, so any band edge, level or trapping that they would bring is left out.", "As the Fermi level rises through the gap, the defect's charge goes from +1 to −1. (+1/−1) lies 3.58 eV above the valence-band top and 1.15 eV below the conduction-band bottom. It takes more than one electron at once (negative U), and there the charge 0 lies 1.10 eV higher.", "Counting from the valence-band top, the study from r²SCAN's energies, in the same gap, has (+1/−1) at 3.41 eV.", "At a charge of +1, it has 1 O at 0.97 Å. At a charge of −1, it has 2 Na at 2.09 Å, 2 Pr at 2.34 Å and 2 O at 2.53 Å.", "HSE06 often makes so wide a gap too narrow, by a few tenths of an eV or, in the widest, by over 2 eV, so levels may lie further from one edge or both than is given, and one just inside the true gap may be missed.", "The remaining notes are on the crystal's structure and ground state.", "Learned potentials relaxed some other structures of this formula and put them higher, and DFT didn't calculate them, so one may still be lower."]}, "run_times": {"this_property": ["Our DFT code, r²SCAN single point (8 atoms, 75 k-points): 6 s on 4 vCPUs (Intel Xeon).", "Our DFT code, HSE06 single point with band energies (8 atoms, 75 k-points, bands at 2 k-points): 24 s on 16 vCPUs (AMD EPYC).", "Our DFT code, r²SCAN single point with band energies (8 atoms, 147 k-points, bands at 4 k-points): 8 s on 4 vCPUs (Intel Xeon).", "Our DFT code, r²SCAN DFPT Γ-point phonons, permittivity and Born charges with their ground state (8 atoms, 75 k-points, 144-point k-mesh for the field's response in a reduced basis, 384-point k-mesh for the sum of the electric susceptibility): 3.3 min on 4 vCPUs (AMD EPYC).", "pydefect, finite-size charge corrections, 17 runs: 2 to 3 s each on 4 vCPUs, summing to 42 s.", "Its runs, timed or not, include those on the perfect crystal, and the semilocal search for the defect's structures."]}}